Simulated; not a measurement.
{"material": "amorphous SiO₂/largely crystalline HfO₂ with an oxide layer of Al, at 10.9×10¹⁴ cations/cm²", "family": "thinner and thicker dipole layers between amorphous silica and largely crystalline hafnia", "design": {"dopant": "Al", "codopant": null, "share": 50, "cations": 12}, "added_cations_1e14_per_cm2": {"Al": 10.88}, "method": "Learned potentials made this structure. NEP89 quenched the two films, and PET-MAD relaxed them, and then, with every mass set to 25 u, melted the middle of the stack at 5000 K, held it at 3200 K for 4.5 ps, cooled it to 1400 K in 9 ps and then to 100 K, and relaxed it. r²SCAN at 500 eV (PAW, Γ point, dipole correction) then relaxed it for up to 12 steps, towards 0.12 eV/Å. Atoms tagged 0 stayed where the potentials put them, and those tagged 2 moved as one body. The undoped stacks' and crystalline oxides' values were calculated beforehand in the DFT code, with the same PAW files. A threshold shift is the vacuum step of a blank, which is the same stack with a layer of HfO₂, less this stack's. The blank's layer has as many cations as this one. What HSE06 adds to the blank is taken from a blank with eight. No cell was tested for whether bonds still join the silica to the hafnia.", "check_against_measurements": "At this dose the method failed its check. With La, Al and Y, mean shifts from the blank were 0.37 V off, where predicting no shift gives 0.29, though the three came out in the measured order. From the stack with no layer, which wasn't the check's zero, they were 0.20 V off. The measured values were interpolated or scaled from other doses, and the other elements and quantities are unchecked at this one. Measured with Al alone, in other stacks: +40 mV for each 10¹⁴/cm² (Suarez-Segovia et al., IEEE Electron Device Letters), and +0.12 V for 0.56 nm of its oxide (Zheng et al., IEEE Transactions on Electron Devices, 2022).", "limits": "There is no silicon channel, gate metal or fixed charge, and the layer was put at the interface by hand. The potentials have no explicit long-range electrostatics. PET-MAD's energies favour large dipoles more than r²SCAN's do, so it probably exaggerates differences between layers. The slab's free faces can set its gap. The melt's height is fixed by an assumed volume for each oxide, which the added thickness mostly repeats.", "note": "This is one small glass. Its step scatters from glass to glass by 0.6 to 1.2 V, depending on the layer, so only the mean of many is a prediction. A state's shares are as the DFT code divides it among the atoms, and another division would give other shares.", "zero_of_the_shifts": "The blank only adds HfO₂ to HfO₂, which should shift nothing, yet its vacuum step lies 0.41 ± 0.05 V from that of the stack with no layer, for an unknown cause. So the zero of these shifts is unsure by about that much, and those from the blank were mostly more negative than the measured ones.", "threshold_shift_of_all_cells_V": {"mean": 0.295, "standard_error": 0.088, "cells": 125, "mean_from_the_stack_with_no_layer": 0.718}, "r2SCAN": {"vacuum_step_hafnia_less_silica_eV": 0.059, "slab_gap_eV": 3.843, "highest_filled_state_shares": {"O": 0.94, "Si": 0.0, "Hf": 0.05, "Al": 0.01}, "lowest_empty_state_shares": {"O": 0.7, "Si": 0.28, "Hf": 0.01, "Al": 0.01}, "threshold_shift_V": -1.997, "largest_force_left_eV_per_angstrom": 0.103, "dopants": {"Al": {"effective_coordination_number": 4.35, "oxygen_bond_angstrom": 1.807, "share_of_its_oxygens_on_Si": 0.38, "share_of_its_oxygens_on_Hf": 0.54}}, "Si_O_Si_bridges": 41, "oxygens_on_one_Si": 13, "O_O_bonds": 0}, "structure_from_the_learned_potentials": {"cell_angstrom": [10.5, 10.5, 29.0], "elements": "O O Si O O O O Si O O O Si O O O Si O Si Si O O O O O O O Si O Si Si O O O Si O O Si O Si O Si O O O O Si O O Si O Si O O O O Si O O Si O O Si Si O O Si Si O Si Si O O O Hf O Hf O Hf Hf Hf Hf Hf O O O O O Hf O O O O O O O Hf O Hf O Hf O Hf O O Hf O Hf O Hf O O O Hf O O O O Hf O O O O O Hf O Hf Hf O O O Hf O Hf O O O O Hf O Hf O O O O Al O O Al O O O Al O Al O Al O O Al O O O Al O O Al O Al O Al O Al O Al", "tags": "011101100111100111110100110110010101000001100110000011000111101100001101111222121222221211121211222122211122121111222122121211211211111122222121111111111111111111111111111111", "positions_angstrom": [[8.967, 6.445, 8.096], [3.95, 1.509, 13.485], [0.931, 2.018, 10.689], [5.029, 6.576, 9.788], [9.405, 0.626, 7.982], [0.565, 5.399, 11.937], [9.231, 4.814, 10.203], [9.169, 3.607, 6.227], [5.308, 5.463, 5.268], [2.602, 3.538, 12.681], [5.281, 5.176, 12.184], [7.31, 7.81, 11.792], [5.63, 7.767, 11.891], [7.286, 8.563, 7.86], [1.901, 3.538, 7.509], [0.839, 9.136, 13.48], [8.558, 0.282, 10.632], [2.045, 4.339, 8.868], [9.6, 10.454, 9.421], [2.78, 9.674, 9.702], [4.008, 9.13, 7.349], [3.608, 4.7, 9.039], [6.119, 5.39, 7.701], [0.86, 5.498, 8.769], [5.968, 0.358, 11.402], [7.795, 1.915, 12.796], [3.455, 10.267, 8.344], [8.779, 4.314, 12.798], [2.477, 9.922, 11.271], [6.698, 5.622, 6.149], [3.082, 10.198, 5.187], [0.448, 0.713, 9.899], [2.336, 0.606, 7.52], [7.469, 1.22, 11.374], [7.866, 4.524, 5.802], [2.158, 1.178, 11.533], [9.377, 0.523, 6.355], [7.292, 7.122, 5.793], [1.704, 3.716, 5.906], [3.676, 7.601, 5.053], [1.979, 0.696, 5.925], [1.815, 10.137, 14.234], [8.293, 7.025, 12.759], [3.804, 6.419, 7.233], [4.608, 0.813, 8.867], [3.359, 2.235, 12.228], [6.805, 2.137, 10.135], [8.884, 2.026, 5.903], [8.414, 7.812, 8.77], [9.402, 3.874, 7.812], [4.685, 5.792, 8.424], [0.396, 0.261, 5.778], [1.719, 3.181, 9.943], [3.141, 6.701, 11.718], [2.661, 4.949, 5.343], [9.754, 5.168, 8.717], [0.123, 4.007, 5.545], [10.307, 2.768, 11.534], [8.187, 3.217, 13.824], [6.878, 3.893, 14.522], [7.701, 7.657, 10.238], [7.172, 8.71, 6.226], [9.886, 4.397, 11.64], [4.319, 2.405, 10.949], [8.358, 9.813, 5.857], [4.127, 9.036, 5.732], [3.829, 6.07, 5.65], [2.122, 2.226, 5.35], [4.678, 6.444, 11.398], [5.332, 1.426, 10.198], [5.762, 9.239, 5.56], [9.641, 8.857, 9.113], [10.043, 3.502, 17.553], [5.526, 2.479, 19.45], [5.506, 0.406, 18.768], [3.879, 9.42, 22.412], [0.378, 5.539, 23.892], [2.126, 1.584, 23.516], [5.317, 0.382, 16.765], [7.375, 4.176, 22.422], [0.376, 9.877, 17.797], [2.128, 6.836, 23.52], [9.117, 5.587, 21.94], [7.379, 7.984, 23.947], [9.115, 0.336, 21.929], [0.377, 7.982, 23.943], [7.58, 9.575, 20.296], [0.377, 4.173, 22.418], [7.17, 7.123, 19.954], [7.552, 6.252, 17.465], [1.694, 1.248, 18.107], [5.63, 8.306, 22.131], [9.362, 8.462, 18.393], [2.126, 5.586, 21.937], [7.954, 1.633, 19.239], [2.28, 7.839, 19.904], [7.374, 2.731, 23.945], [7.376, 9.422, 22.412], [9.124, 3.06, 22.128], [6.098, 7.092, 16.339], [9.126, 8.306, 22.128], [0.376, 9.421, 22.414], [7.371, 0.289, 23.886], [4.672, 4.366, 19.442], [9.174, 7.287, 20.067], [9.89, 5.889, 18.836], [9.123, 1.586, 23.514], [5.625, 3.06, 22.131], [1.733, 1.716, 20.053], [5.628, 5.588, 21.939], [3.974, 8.986, 20.35], [1.97, 6.007, 19.201], [8.447, 2.196, 17.388], [4.868, 6.972, 18.78], [3.878, 0.286, 23.885], [2.128, 3.057, 22.126], [0.377, 2.73, 23.938], [6.429, 5.373, 19.049], [5.624, 0.337, 21.927], [3.877, 7.981, 23.943], [1.726, 2.986, 15.528], [2.127, 8.307, 22.128], [9.5, 0.581, 17.003], [5.628, 6.835, 23.525], [4.508, 2.511, 17.418], [3.503, 5.47, 17.951], [5.625, 1.582, 23.515], [8.044, 7.798, 15.556], [0.125, 5.598, 15.95], [0.369, 0.289, 23.885], [5.76, 8.802, 19.398], [6.689, 1.694, 16.183], [9.405, 6.987, 16.936], [0.41, 8.208, 20.53], [2.054, 8.993, 18.43], [0.666, 3.464, 20.188], [7.374, 5.54, 23.902], [9.126, 6.837, 23.524], [3.874, 2.729, 23.945], [3.877, 4.173, 22.419], [2.124, 0.334, 21.932], [6.818, 3.53, 17.85], [3.877, 5.539, 23.894], [3.667, 2.039, 20.129], [2.793, 3.867, 14.413], [2.193, 5.482, 14.314], [9.803, 9.365, 13.774], [1.836, 6.206, 12.757], [2.18, 3.9, 17.841], [5.693, 6.578, 14.539], [3.753, 9.685, 12.168], [5.566, 4.969, 13.908], [1.267, 7.587, 13.81], [0.131, 3.786, 15.899], [5.327, 5.226, 16.933], [2.678, 2.258, 17.016], [0.017, 0.282, 19.745], [3.437, 0.747, 16.118], [1.519, 6.792, 15.505], [7.13, 4.033, 20.336], [5.024, 9.801, 14.514], [2.922, 6.681, 16.539], [8.434, 8.356, 13.948], [7.25, 9.214, 12.784], [4.474, 3.899, 14.908], [3.443, 0.144, 14.459], [5.829, 8.921, 17.27], [8.782, 0.404, 20.121], [0.462, 8.168, 16.352], [5.421, 9.519, 12.786], [1.14, 9.249, 11.834], [0.662, 4.525, 18.756], [9.242, 2.977, 15.055], [5.71, 3.464, 16.343]]}, "structure_after_r2SCAN": {"cell_angstrom": [10.5, 10.5, 29.0], "elements": "O O Si O O O O Si O O O Si O O O Si O Si Si O O O O O O O Si O Si Si O O O Si O O Si O Si O Si O O O O Si O O Si O Si O O O O Si O O Si O O Si Si O O Si Si O Si Si O O O Hf O Hf O Hf Hf Hf Hf Hf O O O O O Hf O O O O O O O Hf O Hf O Hf O Hf O O Hf O Hf O Hf O O O Hf O O O O Hf O O O O O Hf O Hf Hf O O O Hf O Hf O O O O Hf O Hf O O O O Al O O Al O O O Al O Al O Al O O Al O O O Al O O Al O Al O Al O Al O Al", "tags": "011101100111100111110100110110010101000001100110000011000111101100001101111222121222221211121211222122211122121111222122121211211211111122222121111111111111111111111111111111", "positions_angstrom": [[8.967, 6.445, 8.096], [4.02, 1.396, 13.378], [0.964, 1.984, 10.67], [5.046, 6.6, 9.752], [9.405, 0.626, 7.982], [0.585, 5.328, 11.863], [9.212, 4.784, 10.182], [9.169, 3.607, 6.227], [5.308, 5.463, 5.268], [2.59, 3.432, 12.588], [5.315, 5.101, 12.075], [7.332, 7.757, 11.766], [5.656, 7.703, 11.867], [7.286, 8.563, 7.86], [1.901, 3.538, 7.509], [0.858, 9.062, 13.379], [8.588, 0.21, 10.61], [2.044, 4.336, 8.871], [9.634, 10.425, 9.401], [2.772, 9.617, 9.65], [4.008, 9.13, 7.349], [3.606, 4.706, 9.036], [6.119, 5.39, 7.701], [0.86, 5.498, 8.769], [5.988, 0.307, 11.351], [7.813, 1.844, 12.735], [3.455, 10.267, 8.344], [8.759, 4.264, 12.732], [2.492, 9.857, 11.217], [6.698, 5.622, 6.149], [3.082, 10.198, 5.187], [0.474, 0.691, 9.866], [2.336, 0.606, 7.52], [7.493, 1.145, 11.326], [7.866, 4.524, 5.802], [2.209, 1.113, 11.459], [9.377, 0.523, 6.355], [7.292, 7.122, 5.793], [1.704, 3.716, 5.906], [3.676, 7.601, 5.053], [1.979, 0.696, 5.925], [1.858, 10.068, 14.088], [8.359, 6.989, 12.69], [3.804, 6.419, 7.233], [4.608, 0.813, 8.867], [3.404, 2.161, 12.166], [6.858, 2.071, 10.083], [8.884, 2.026, 5.903], [8.414, 7.812, 8.77], [9.402, 3.874, 7.812], [4.685, 5.792, 8.424], [0.396, 0.261, 5.778], [1.732, 3.154, 9.917], [3.16, 6.645, 11.627], [2.661, 4.949, 5.343], [9.754, 5.168, 8.717], [0.123, 4.007, 5.545], [10.318, 2.719, 11.502], [8.213, 3.135, 13.745], [6.906, 3.801, 14.45], [7.692, 7.634, 10.209], [7.172, 8.71, 6.226], [9.886, 4.346, 11.598], [4.378, 2.397, 10.911], [8.358, 9.813, 5.857], [4.127, 9.036, 5.732], [3.829, 6.07, 5.65], [2.122, 2.226, 5.35], [4.705, 6.399, 11.351], [5.372, 1.401, 10.172], [5.762, 9.239, 5.56], [9.663, 8.834, 9.077], [10.118, 3.376, 17.395], [5.634, 2.342, 19.264], [5.612, 0.295, 18.581], [3.997, 9.303, 22.178], [0.496, 5.422, 23.658], [2.244, 1.467, 23.281], [5.39, 0.261, 16.586], [7.493, 4.059, 22.188], [0.462, 9.748, 17.607], [2.246, 6.719, 23.286], [9.236, 5.47, 21.706], [7.498, 7.867, 23.712], [9.233, 0.219, 21.695], [0.495, 7.865, 23.708], [7.71, 9.444, 20.067], [0.495, 4.056, 22.183], [7.278, 6.998, 19.736], [7.641, 6.092, 17.25], [1.758, 1.15, 17.925], [5.748, 8.189, 21.897], [9.446, 8.342, 18.197], [2.244, 5.468, 21.702], [8.046, 1.504, 19.043], [2.388, 7.733, 19.68], [7.493, 2.614, 23.71], [7.495, 9.305, 22.178], [9.242, 2.943, 21.894], [6.159, 6.979, 16.209], [9.244, 8.189, 21.894], [0.494, 9.304, 22.179], [7.49, 0.172, 23.652], [4.777, 4.248, 19.252], [9.272, 7.176, 19.888], [9.978, 5.772, 18.64], [9.241, 1.468, 23.28], [5.744, 2.942, 21.896], [1.83, 1.604, 19.862], [5.747, 5.471, 21.704], [4.092, 8.848, 20.122], [2.067, 5.9, 18.984], [8.531, 2.059, 17.204], [5.013, 6.853, 18.508], [3.997, 0.169, 23.651], [2.247, 2.94, 21.891], [0.496, 2.612, 23.703], [6.546, 5.234, 18.854], [5.742, 0.22, 21.692], [3.996, 7.864, 23.708], [1.776, 2.87, 15.36], [2.246, 8.19, 21.894], [9.592, 0.454, 16.81], [5.747, 6.718, 23.291], [4.594, 2.395, 17.216], [3.6, 5.33, 17.761], [5.743, 1.465, 23.281], [8.095, 7.74, 15.451], [0.208, 5.477, 15.786], [0.487, 0.172, 23.651], [5.88, 8.682, 19.199], [6.777, 1.541, 15.985], [9.473, 6.866, 16.775], [0.528, 8.09, 20.302], [2.164, 8.905, 18.224], [0.769, 3.356, 19.983], [7.492, 5.422, 23.668], [9.244, 6.72, 23.29], [3.992, 2.612, 23.71], [3.995, 4.056, 22.185], [2.242, 0.217, 21.698], [6.911, 3.395, 17.651], [3.995, 5.422, 23.66], [3.758, 1.917, 19.897], [2.826, 3.804, 14.293], [2.275, 5.425, 14.181], [9.833, 9.339, 13.671], [1.858, 6.15, 12.655], [2.266, 3.783, 17.646], [5.766, 6.498, 14.39], [3.788, 9.594, 12.069], [5.597, 4.887, 13.803], [1.284, 7.514, 13.687], [0.2, 3.672, 15.758], [5.411, 5.078, 16.725], [2.76, 2.141, 16.848], [0.119, 0.143, 19.549], [3.476, 0.624, 15.998], [1.596, 6.7, 15.386], [7.255, 3.896, 20.115], [5.05, 9.7, 14.426], [3.028, 6.588, 16.376], [8.48, 8.328, 13.877], [7.279, 9.17, 12.716], [4.508, 3.787, 14.732], [3.479, 0.046, 14.358], [5.946, 8.827, 17.093], [8.894, 0.278, 19.903], [0.547, 8.05, 16.177], [5.445, 9.443, 12.716], [1.144, 9.179, 11.73], [0.748, 4.421, 18.561], [9.304, 2.878, 14.919], [5.801, 3.333, 16.155]]}, "run_times": ["melt and quench of 2 cells with the learned potential PET-MAD, 64 runs (174 atoms): 3,056 to 6,190 s each on 4 vCPUs (AMD EPYC).", "r²SCAN relaxation, 128 runs (174 atoms): 103 to 1,002 s each on 16 vCPUs (AMD EPYC, Intel Xeon).", "HSE06 single point, 4 runs (174 atoms): 357 to 930 s each on 16 vCPUs (AMD EPYC, Intel Xeon)."]}